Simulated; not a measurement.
{"formula": "ThO2", "space_group": "Fm-3m", "property": "relaxed structure and ground state", "method": {"name": "AM05", "program": "VASP 6.6.1", "in_general": "The crystal is relaxed with density functional theory in VASP, a plane-wave PAW code, using AM05, a GGA functional, with spin. DFT starts from a learned potential's guess (PET-MAD or PET-OMat) where that lies near the starting structure, and from the starting structure too where the guess goes far. A few collinear magnetic orders are tried wherever a moment survives, and the relaxation keeps the starting symmetry unless such an order lowers it. All this is at 0 K, for perfectly ordered crystals, without zero-point energy, spin–orbit coupling, a Hubbard U or long-range dispersion forces. VASP gives the energies, forces and stresses, and our own optimiser moves the atoms and the cell, with the stress corrected for the finite cutoff."}, "notes": ["Thorium has no stable isotope, so this crystal is radioactive."], "structure": {"cell": {"a": 5.566}, "sites": [["Th", "4a", 0, 0, 0], ["O", "8c", 0.25, 0.25, 0.25]], "relaxed_in": "AM05", "starting_structure": "a measured one from the Crystallography Open Database", "before_relaxation": {"space_group": "Fm-3m", "cell": {"a": 5.592}, "sites": [["Th", "4a", 0, 0, 0], ["O", "8c", 0.25, 0.25, 0.25]]}}, "values": {"volume_Å3_per_atom": 14.37, "density_g_per_cm3": 10.17, "band_gap_eV": 4.49, "least_direct_gap_eV": 4.57, "magnetic_order": "none"}, "measured": ["Measured at an unlisted temperature: a = 5.592 Å (Hund and Dürrwächter, Zeitschrift für anorganische und allgemeine Chemie 265, 67, 1951; COD 1541590). The relaxed volume is 1.4% smaller."], "notes_on_the_results": {"notes": ["Relaxed ThO₂: space group Fm-3m, 3 atoms in the primitive cell, 14.37 Å³ per atom, 10.17 g/cm³", "Neighbours: Th has 8 O at 2.41 Å [ThO₈ cube]. O has 4 Th at 2.41 Å. The shortest Th–Th distance is 3.94 Å.", "Elemental O couldn't be calculated in AM05, so there is no formation energy.", "Magnetism: no moments survive from a start with parallel spins.", "Band gap (AM05): 4.49 eV, indirect, from a point near k = (0.53, 0.53, 0) to a point near k = (0.66, 0.66, 0). At their nearest, the two edges' k-points lie 0.22 Å⁻¹ apart. The least direct gap is 4.57 eV, at a point near k = (0.6, 0.6, 0). Here k is in the reciprocal axes of the conventional cell."]}, "run_times": {"this_calculation": ["VASP, AM05 single point, 2 runs (3 atoms): 13 s (5×5×5 k-mesh, spin-polarised, light settings) and 17 s (432 k-points) on 16 vCPUs.", "The learned potential PET-OMat, finite-difference Hessian to precondition DFT's relaxation (3 atoms): 10 s on 4 vCPUs (AMD EPYC).", "VASP, AM05 relaxation (3 atoms, 5×5×5 k-mesh, 2 steps): 20 s on 16 vCPUs (AMD EPYC).", "VASP, AM05 single point with band energies (3 atoms, 6×6×6 k-mesh, bands at 120 k-points): 26 s on 16 vCPUs (AMD EPYC).", "Together these used 21 vCPU-minutes."]}}